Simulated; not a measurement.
{"series": "Short-range repulsion between Se and another atom", "what_changes": "the other atom's element", "about": "These values are gathered from the members' own records, and the series may have further members that aren't given here. A pair of members is compared in the methods that have both. The methods disagree on it if two put it in opposite orders, each by more than any stated margin, and it's otherwise too close to tell if one is within that margin. Signs are counted likewise. A percentage is null where the mean size is within the margin. Agreement between methods doesn't show that they're right.", "quantities": [{"quantity": "the closest approach at 10 eV, in Å", "methods_and_checks": ["All-electron calculations in PySCF, spin-unrestricted, with scalar relativity (spin-free X2C), Gaussian nuclei, density fitting and no spin–orbit coupling. The basis is Dyall's uncontracted all-electron triple-zeta one, to which we added even-tempered diffuse functions, and d and f functions in its gaps. It has no counterpoise correction. Of the functionals, r²SCAN is the main one, and only ωB97M-V has a term for dispersion. At each distance r²SCAN searched the spins and the numbers of filled σ, π, δ and φ orbitals, in the like double-zeta basis, with real orbitals and the symmetry C2v. It moved one electron at a time, tried the neighbouring distances' configurations and orbitals, and tried opposite spins on the two atoms. The other methods ranked up to twelve of its configurations within 2 eV of its lowest, in that basis. Its own lowest few and each of theirs were then run in the triple-zeta basis, where each method gives its lowest. They all start from r²SCAN's orbitals, so they can miss a state that it puts higher or lacks, as where Hartree–Fock would part the two spins further, or slide into another of the same symmetry. No solution's stability was tested, so one may be a saddle point, and too high. For each free atom, up to eight within 2 eV were run in every method. A d-block atom was also run from every high-spin filling of its s and d orbitals, and of their hybrids. Under about 100 eV, Hartree–Fock then made a like search of its own for the pair, and gives the lower of its two results. MP2 and CCSD(T) weren't run on that search's states. The turning point of a head-on collision with that energy in the centre-of-mass frame, by interpolating each method's energies. MP2 and CCSD(T) freeze the inner shells of heavy pairs. Hartree–Fock has no correlation, so it's also tallied apart. Pairs of noble gases missed our check against 26 curves of 14 pairs, which were fitted to the scattering of fast beams between 1954 and 1974, and mostly come from one review (Leonas, Sov. Phys. Usp. 15, 266 (1973)). At the middles of those curves, from 0.4 to 78 eV, r²SCAN's closest approach is off by a mean 5.4% (the mark was 5%, the signed mean is +3.7% and the worst 13%), CCSD(T)'s by 5.4% and the ZBL formula's by 9.7%. In its changes between pairs, of a mean 0.61 Å, r²SCAN is off by 21% (the mark was a third), with the right sign in 219 of the 222 over 0.1 Å. Other pairs are unchecked."], "members": [{"member": "H", "r²SCAN": 0.852, "LDA": 0.845, "PBE0": 0.854, "ωB97M-V": 0.852, "Hartree–Fock": 0.87, "MP2": 0.852, "CCSD(T)": 0.853}, {"member": "He", "r²SCAN": 1.037, "LDA": 1.015, "PBE0": 1.035, "ωB97M-V": 1.035, "Hartree–Fock": 1.06, "MP2": 1.034, "CCSD(T)": 1.036}, {"member": "Li", "r²SCAN": 1.205, "LDA": 1.183, "PBE0": 1.206, "ωB97M-V": 1.204, "Hartree–Fock": 1.242, "MP2": 1.209, "CCSD(T)": 1.209}, {"member": "Be", "r²SCAN": 1.209, "LDA": 1.191, "PBE0": 1.211, "ωB97M-V": 1.214, "Hartree–Fock": 1.245, "MP2": 1.21, "CCSD(T)": 1.218}, {"member": "B", "r²SCAN": 1.17, "LDA": 1.155, "PBE0": 1.172, "ωB97M-V": 1.175, "Hartree–Fock": 1.2, "MP2": 1.17, "CCSD(T)": 1.178}, {"member": "C", "r²SCAN": 1.152, "LDA": 1.132, "PBE0": 1.151, "ωB97M-V": 1.151, "Hartree–Fock": 1.187, "MP2": 1.146, "CCSD(T)": 1.153}, {"member": "N", "r²SCAN": 1.167, "LDA": 1.147, "PBE0": 1.166, "ωB97M-V": 1.167, "Hartree–Fock": 1.211, "MP2": 1.165, "CCSD(T)": 1.17}, {"member": "O", "r²SCAN": 1.154, "LDA": 1.137, "PBE0": 1.155, "ωB97M-V": 1.157, "Hartree–Fock": 1.184, "MP2": 1.153, "CCSD(T)": 1.158}, {"member": "F", "r²SCAN": 1.192, "LDA": 1.174, "PBE0": 1.192, "ωB97M-V": 1.194, "Hartree–Fock": 1.213, "MP2": 1.19, "CCSD(T)": 1.193}, {"member": "Ne", "r²SCAN": 1.37, "LDA": 1.344, "PBE0": 1.369, "ωB97M-V": 1.369, "Hartree–Fock": 1.395, "MP2": 1.372, "CCSD(T)": 1.372}, {"member": "Na", "r²SCAN": 1.457, "LDA": 1.432, "PBE0": 1.459, "ωB97M-V": 1.459, "Hartree–Fock": 1.502, "MP2": 1.461, "CCSD(T)": 1.463}, {"member": "Mg", "r²SCAN": 1.469, "LDA": 1.446, "PBE0": 1.473, "ωB97M-V": 1.477, "Hartree–Fock": 1.518, "MP2": 1.468, "CCSD(T)": 1.476}, {"member": "Al", "r²SCAN": 1.44, "LDA": 1.422, "PBE0": 1.443, "ωB97M-V": 1.445, "Hartree–Fock": 1.475, "MP2": 1.44, "CCSD(T)": 1.447}, {"member": "Si", "r²SCAN": 1.411, "LDA": 1.391, "PBE0": 1.412, "ωB97M-V": 1.409, "Hartree–Fock": 1.445, "MP2": 1.407, "CCSD(T)": 1.413}, {"member": "P", "r²SCAN": 1.43, "LDA": 1.408, "PBE0": 1.43, "ωB97M-V": 1.429, "Hartree–Fock": 1.471, "MP2": 1.432, "CCSD(T)": 1.437}, {"member": "S", "r²SCAN": 1.427, "LDA": 1.408, "PBE0": 1.428, "ωB97M-V": 1.431, "Hartree–Fock": 1.463, "MP2": 1.429, "CCSD(T)": 1.434}, {"member": "Cl", "r²SCAN": 1.463, "LDA": 1.442, "PBE0": 1.463, "ωB97M-V": 1.467, "Hartree–Fock": 1.5, "MP2": 1.464, "CCSD(T)": 1.47}, {"member": "Ar", "r²SCAN": 1.578, "LDA": 1.547, "PBE0": 1.577, "ωB97M-V": 1.582, "Hartree–Fock": 1.629, "MP2": 1.58, "CCSD(T)": 1.586}, {"member": "K", "r²SCAN": 1.619, "LDA": 1.588, "PBE0": 1.624, "ωB97M-V": 1.631, "Hartree–Fock": 1.698, "MP2": 1.636, "CCSD(T)": 1.641}, {"member": "Ca", "r²SCAN": 1.589, "LDA": 1.563, "PBE0": 1.598, "ωB97M-V": 1.61, "Hartree–Fock": 1.675, "MP2": 1.607, "CCSD(T)": 1.619}, {"member": "Sc", "r²SCAN": 1.528, "LDA": 1.499, "PBE0": 1.533, "ωB97M-V": 1.543, "Hartree–Fock": 1.602, "MP2": 1.538, "CCSD(T)": 1.547}, {"member": "Ti", "r²SCAN": 1.5, "LDA": 1.467, "PBE0": 1.504, "ωB97M-V": 1.51, "Hartree–Fock": 1.583, "MP2": 1.496, "CCSD(T)": 1.508}, {"member": "V", "r²SCAN": 1.483, "LDA": 1.451, "PBE0": 1.488, "ωB97M-V": 1.491, "Hartree–Fock": 1.571, "MP2": 1.477, "CCSD(T)": 1.489}, {"member": "Cr", "r²SCAN": 1.491, "LDA": 1.453, "PBE0": 1.497, "ωB97M-V": 1.492, "Hartree–Fock": 1.577, "MP2": 1.483, "CCSD(T)": 1.49}, {"member": "Mn", "r²SCAN": 1.472, "LDA": 1.442, "PBE0": 1.484, "ωB97M-V": 1.495, "Hartree–Fock": 1.571, "MP2": 1.489, "CCSD(T)": 1.495}, {"member": "Fe", "r²SCAN": 1.444, "LDA": 1.411, "PBE0": 1.454, "ωB97M-V": 1.463, "Hartree–Fock": 1.533, "MP2": 1.44, "CCSD(T)": 1.459}, {"member": "Co", "r²SCAN": 1.423, "LDA": 1.391, "PBE0": 1.433, "ωB97M-V": 1.439, "Hartree–Fock": 1.522, "MP2": 1.427, "CCSD(T)": 1.438}, {"member": "Ni", "r²SCAN": 1.407, "LDA": 1.38, "PBE0": 1.416, "ωB97M-V": 1.421, "Hartree–Fock": 1.517, "MP2": 1.402, "CCSD(T)": 1.418}, {"member": "Cu", "r²SCAN": 1.428, "LDA": 1.41, "PBE0": 1.437, "ωB97M-V": 1.439, "Hartree–Fock": 1.487, "MP2": 1.428, "CCSD(T)": 1.436}, {"member": "Zn", "r²SCAN": 1.469, "LDA": 1.45, "PBE0": 1.477, "ωB97M-V": 1.481, "Hartree–Fock": 1.52, "MP2": 1.472, "CCSD(T)": 1.482}, {"member": "Ga", "r²SCAN": 1.47, "LDA": 1.452, "PBE0": 1.476, "ωB97M-V": 1.479, "Hartree–Fock": 1.511, "MP2": 1.468, "CCSD(T)": 1.477}, {"member": "Ge", "r²SCAN": 1.467, "LDA": 1.446, "PBE0": 1.47, "ωB97M-V": 1.471, "Hartree–Fock": 1.508, "MP2": 1.463, "CCSD(T)": 1.47}, {"member": "As", "r²SCAN": 1.509, "LDA": 1.484, "PBE0": 1.51, "ωB97M-V": 1.511, "Hartree–Fock": 1.555, "MP2": 1.508, "CCSD(T)": 1.514}, {"member": "Se", "r²SCAN": 1.522, "LDA": 1.501, "PBE0": 1.524, "ωB97M-V": 1.528, "Hartree–Fock": 1.562, "MP2": 1.521, "CCSD(T)": 1.528}, {"member": "Br", "r²SCAN": 1.57, "LDA": 1.547, "PBE0": 1.57, "ωB97M-V": 1.575, "Hartree–Fock": 1.609, "MP2": 1.568, "CCSD(T)": 1.576}, {"member": "Kr", "r²SCAN": 1.679, "LDA": 1.648, "PBE0": 1.677, "ωB97M-V": 1.682, "Hartree–Fock": 1.729, "MP2": 1.677, "CCSD(T)": 1.686}, {"member": "Rb", "r²SCAN": 1.717, "LDA": 1.687, "PBE0": 1.719, "ωB97M-V": 1.727, "Hartree–Fock": 1.791, "MP2": 1.726, "CCSD(T)": 1.735}, {"member": "Sr", "r²SCAN": 1.697, "LDA": 1.675, "PBE0": 1.703, "ωB97M-V": 1.717, "Hartree–Fock": 1.773, "MP2": 1.711, "CCSD(T)": 1.723}, {"member": "Y", "r²SCAN": 1.641, "LDA": 1.614, "PBE0": 1.641, "ωB97M-V": 1.65, "Hartree–Fock": 1.696, "MP2": 1.64, "CCSD(T)": 1.652}, {"member": "Zr", "r²SCAN": 1.606, "LDA": 1.574, "PBE0": 1.604, "ωB97M-V": 1.608, "Hartree–Fock": 1.662, "MP2": 1.595, "CCSD(T)": 1.608}, {"member": "Nb", "r²SCAN": 1.584, "LDA": 1.555, "PBE0": 1.584, "ωB97M-V": 1.588, "Hartree–Fock": 1.648, "MP2": 1.572, "CCSD(T)": 1.584}, {"member": "Mo", "r²SCAN": 1.591, "LDA": 1.551, "PBE0": 1.589, "ωB97M-V": 1.586, "Hartree–Fock": 1.665, "MP2": 1.573, "CCSD(T)": 1.585}, {"member": "Ru", "r²SCAN": 1.542, "LDA": 1.503, "PBE0": 1.544, "ωB97M-V": 1.544, "Hartree–Fock": 1.615, "MP2": 1.515, "CCSD(T)": 1.538}, {"member": "Rh", "r²SCAN": 1.532, "LDA": 1.499, "PBE0": 1.536, "ωB97M-V": 1.538, "Hartree–Fock": 1.605, "MP2": 1.512, "CCSD(T)": 1.533}, {"member": "Pd", "r²SCAN": 1.541, "LDA": 1.522, "PBE0": 1.55, "ωB97M-V": 1.561, "Hartree–Fock": 1.595, "MP2": 1.539, "CCSD(T)": 1.55}, {"member": "Ag", "r²SCAN": 1.586, "LDA": 1.562, "PBE0": 1.593, "ωB97M-V": 1.596, "Hartree–Fock": 1.642, "MP2": 1.58, "CCSD(T)": 1.592}, {"member": "Cd", "r²SCAN": 1.622, "LDA": 1.597, "PBE0": 1.626, "ωB97M-V": 1.63, "Hartree–Fock": 1.673, "MP2": 1.614, "CCSD(T)": 1.627}, {"member": "In", "r²SCAN": 1.618, "LDA": 1.595, "PBE0": 1.621, "ωB97M-V": 1.625, "Hartree–Fock": 1.661, "MP2": 1.621, "CCSD(T)": 1.629}, {"member": "Sn", "r²SCAN": 1.615, "LDA": 1.59, "PBE0": 1.616, "ωB97M-V": 1.617, "Hartree–Fock": 1.657, "MP2": 1.609, "CCSD(T)": 1.617}, {"member": "Sb", "r²SCAN": 1.654, "LDA": 1.627, "PBE0": 1.654, "ωB97M-V": 1.655, "Hartree–Fock": 1.703, "MP2": 1.652, "CCSD(T)": 1.659}, {"member": "Te", "r²SCAN": 1.666, "LDA": 1.643, "PBE0": 1.666, "ωB97M-V": 1.671, "Hartree–Fock": 1.708, "MP2": 1.663, "CCSD(T)": 1.672}, {"member": "I", "r²SCAN": 1.709, "LDA": 1.684, "PBE0": 1.708, "ωB97M-V": 1.714, "Hartree–Fock": 1.753, "MP2": 1.705, "CCSD(T)": 1.715}, {"member": "Xe", "r²SCAN": 1.792, "LDA": 1.762, "PBE0": 1.79, "ωB97M-V": 1.796, "Hartree–Fock": 1.845, "MP2": 1.79, "CCSD(T)": 1.799}, {"member": "Cs", "r²SCAN": 1.804, "LDA": 1.775, "PBE0": 1.805, "ωB97M-V": 1.812, "Hartree–Fock": 1.876, "MP2": 1.811, "CCSD(T)": 1.821}, {"member": "Ba", "r²SCAN": 1.766, "LDA": 1.742, "PBE0": 1.769, "ωB97M-V": 1.777, "Hartree–Fock": 1.838, "MP2": 1.779, "CCSD(T)": 1.789}, {"member": "La", "r²SCAN": 1.712, "LDA": 1.68, "PBE0": 1.711, "ωB97M-V": 1.715, "Hartree–Fock": 1.776, "MP2": 1.716, "CCSD(T)": 1.727}, {"member": "Lu", "r²SCAN": 1.624, "LDA": 1.6, "PBE0": 1.631, "ωB97M-V": 1.639, "Hartree–Fock": 1.687, "MP2": 1.625, "CCSD(T)": 1.642}, {"member": "Hf", "r²SCAN": 1.603, "LDA": 1.576, "PBE0": 1.606, "ωB97M-V": 1.61, "Hartree–Fock": 1.661, "MP2": 1.602, "CCSD(T)": 1.614}, {"member": "Ta", "r²SCAN": 1.59, "LDA": 1.565, "PBE0": 1.594, "ωB97M-V": 1.6, "Hartree–Fock": 1.652, "MP2": 1.58, "CCSD(T)": 1.596}, {"member": "W", "r²SCAN": 1.591, "LDA": 1.558, "PBE0": 1.593, "ωB97M-V": 1.591, "Hartree–Fock": 1.665, "MP2": 1.574, "CCSD(T)": 1.587}, {"member": "Re", "r²SCAN": 1.587, "LDA": 1.557, "PBE0": 1.593, "ωB97M-V": 1.601, "Hartree–Fock": 1.666, "MP2": 1.594, "CCSD(T)": 1.606}, {"member": "Os", "r²SCAN": 1.564, "LDA": 1.531, "PBE0": 1.567, "ωB97M-V": 1.574, "Hartree–Fock": 1.642, "MP2": 1.559, "CCSD(T)": 1.574}, {"member": "Ir", "r²SCAN": 1.554, "LDA": 1.526, "PBE0": 1.558, "ωB97M-V": 1.563, "Hartree–Fock": 1.625, "MP2": 1.549, "CCSD(T)": 1.564}, {"member": "Pt", "r²SCAN": 1.557, "LDA": 1.536, "PBE0": 1.563, "ωB97M-V": 1.569, "Hartree–Fock": 1.611, "MP2": 1.556, "CCSD(T)": 1.567}, {"member": "Au", "r²SCAN": 1.605, "LDA": 1.584, "PBE0": 1.612, "ωB97M-V": 1.616, "Hartree–Fock": 1.656, "MP2": 1.607, "CCSD(T)": 1.617}, {"member": "Hg", "r²SCAN": 1.667, "LDA": 1.642, "PBE0": 1.67, "ωB97M-V": 1.673, "Hartree–Fock": 1.714, "MP2": 1.668, "CCSD(T)": 1.678}, {"member": "Tl", "r²SCAN": 1.666, "LDA": 1.643, "PBE0": 1.669, "ωB97M-V": 1.672, "Hartree–Fock": 1.71, "MP2": 1.669, "CCSD(T)": 1.677}, {"member": "Pb", "r²SCAN": 1.668, "LDA": 1.642, "PBE0": 1.668, "ωB97M-V": 1.669, "Hartree–Fock": 1.712, "MP2": 1.66, "CCSD(T)": 1.669}, {"member": "Bi", "r²SCAN": 1.713, "LDA": 1.682, "PBE0": 1.711, "ωB97M-V": 1.712, "Hartree–Fock": 1.765, "MP2": 1.709, "CCSD(T)": 1.716}], "agreement": {"margin": 0.005, "all methods but Hartree–Fock": {"on_each_member's_sign": {"agree": 69, "disagree": 0}, "on_each_pair's_order": {"agree": 2222, "disagree": 21, "too_close_to_tell": 103}}, "all methods": {"on_each_member's_sign": {"agree": 69, "disagree": 0}, "on_each_pair's_order": {"agree": 2156, "disagree": 77, "too_close_to_tell": 113}}, "LDA against r²SCAN": {"on_each_member's_sign": {"agree": 69, "disagree": 0}, "on_each_pair's_order": {"agree": 2251, "disagree": 0, "too_close_to_tell": 95}, "mean_difference": -0.0254, "mean_absolute_difference_as_percent_of_the_mean_size": 1.7, "mean_absolute_difference_in_changes_between_members_as_percent_of_their_mean_size": 3.5}, "PBE0 against r²SCAN": {"on_each_member's_sign": {"agree": 69, "disagree": 0}, "on_each_pair's_order": {"agree": 2274, "disagree": 0, "too_close_to_tell": 72}, "mean_difference": 0.00283, "mean_absolute_difference_as_percent_of_the_mean_size": 0.2, "mean_absolute_difference_in_changes_between_members_as_percent_of_their_mean_size": 2.0}, "ωB97M-V against r²SCAN": {"on_each_member's_sign": {"agree": 69, "disagree": 0}, "on_each_pair's_order": {"agree": 2262, "disagree": 1, "too_close_to_tell": 83}, "mean_difference": 0.00662, "mean_absolute_difference_as_percent_of_the_mean_size": 0.5, "mean_absolute_difference_in_changes_between_members_as_percent_of_their_mean_size": 3.6}, "MP2 against r²SCAN": {"on_each_member's_sign": {"agree": 69, "disagree": 0}, "on_each_pair's_order": {"agree": 2247, "disagree": 10, "too_close_to_tell": 89}, "mean_difference": -0.00116, "mean_absolute_difference_as_percent_of_the_mean_size": 0.4, "mean_absolute_difference_in_changes_between_members_as_percent_of_their_mean_size": 4.3}, "CCSD(T) against r²SCAN": {"on_each_member's_sign": {"agree": 69, "disagree": 0}, "on_each_pair's_order": {"agree": 2258, "disagree": 5, "too_close_to_tell": 83}, "mean_difference": 0.00817, "mean_absolute_difference_as_percent_of_the_mean_size": 0.6, "mean_absolute_difference_in_changes_between_members_as_percent_of_their_mean_size": 4.1}, "Hartree–Fock against r²SCAN": {"on_each_member's_sign": {"agree": 69, "disagree": 0}, "on_each_pair's_order": {"agree": 2198, "disagree": 48, "too_close_to_tell": 100}, "mean_difference": 0.0558, "mean_absolute_difference_as_percent_of_the_mean_size": 3.7, "mean_absolute_difference_in_changes_between_members_as_percent_of_their_mean_size": 11.9}}}, {"quantity": "the closest approach at 100 eV, in Å", "methods_and_checks": ["All-electron calculations in PySCF, spin-unrestricted, with scalar relativity (spin-free X2C), Gaussian nuclei, density fitting and no spin–orbit coupling. The basis is Dyall's uncontracted all-electron triple-zeta one, to which we added even-tempered diffuse functions, and d and f functions in its gaps. It has no counterpoise correction. Of the functionals, r²SCAN is the main one, and only ωB97M-V has a term for dispersion. At each distance r²SCAN searched the spins and the numbers of filled σ, π, δ and φ orbitals, in the like double-zeta basis, with real orbitals and the symmetry C2v. It moved one electron at a time, tried the neighbouring distances' configurations and orbitals, and tried opposite spins on the two atoms. The other methods ranked up to twelve of its configurations within 2 eV of its lowest, in that basis. Its own lowest few and each of theirs were then run in the triple-zeta basis, where each method gives its lowest. They all start from r²SCAN's orbitals, so they can miss a state that it puts higher or lacks, as where Hartree–Fock would part the two spins further, or slide into another of the same symmetry. No solution's stability was tested, so one may be a saddle point, and too high. For each free atom, up to eight within 2 eV were run in every method. A d-block atom was also run from every high-spin filling of its s and d orbitals, and of their hybrids. Under about 100 eV, Hartree–Fock then made a like search of its own for the pair, and gives the lower of its two results. MP2 and CCSD(T) weren't run on that search's states. The turning point of a head-on collision with that energy in the centre-of-mass frame, by interpolating each method's energies. MP2 and CCSD(T) freeze the inner shells of heavy pairs. Hartree–Fock has no correlation, so it's also tallied apart. Pairs of noble gases missed our check against 26 curves of 14 pairs, which were fitted to the scattering of fast beams between 1954 and 1974, and mostly come from one review (Leonas, Sov. Phys. Usp. 15, 266 (1973)). At the middles of those curves, from 0.4 to 78 eV, r²SCAN's closest approach is off by a mean 5.4% (the mark was 5%, the signed mean is +3.7% and the worst 13%), CCSD(T)'s by 5.4% and the ZBL formula's by 9.7%. In its changes between pairs, of a mean 0.61 Å, r²SCAN is off by 21% (the mark was a third), with the right sign in 219 of the 222 over 0.1 Å. Other pairs are unchecked."], "members": [{"member": "H", "r²SCAN": 0.462, "LDA": 0.461, "PBE0": 0.462, "ωB97M-V": 0.462, "Hartree–Fock": 0.465, "MP2": 0.462, "CCSD(T)": 0.462}, {"member": "He", "r²SCAN": 0.592, "LDA": 0.589, "PBE0": 0.592, "ωB97M-V": 0.593, "Hartree–Fock": 0.596, "MP2": 0.592, "CCSD(T)": 0.593}, {"member": "Li", "r²SCAN": 0.667, "LDA": 0.663, "PBE0": 0.667, "ωB97M-V": 0.667, "Hartree–Fock": 0.671, "MP2": 0.667, "CCSD(T)": 0.667}, {"member": "Be", "r²SCAN": 0.715, "LDA": 0.711, "PBE0": 0.715, "ωB97M-V": 0.716, "Hartree–Fock": 0.72, "MP2": 0.715, "CCSD(T)": 0.716}, {"member": "B", "r²SCAN": 0.755, "LDA": 0.751, "PBE0": 0.756, "ωB97M-V": 0.756, "Hartree–Fock": 0.762, "MP2": 0.755, "CCSD(T)": 0.757}, {"member": "C", "r²SCAN": 0.788, "LDA": 0.782, "PBE0": 0.788, "ωB97M-V": 0.788, "Hartree–Fock": 0.796, "MP2": 0.787, "CCSD(T)": 0.789}, {"member": "N", "r²SCAN": 0.812, "LDA": 0.806, "PBE0": 0.812, "ωB97M-V": 0.812, "Hartree–Fock": 0.821, "MP2": 0.812, "CCSD(T)": 0.813}, {"member": "O", "r²SCAN": 0.824, "LDA": 0.819, "PBE0": 0.824, "ωB97M-V": 0.825, "Hartree–Fock": 0.83, "MP2": 0.824, "CCSD(T)": 0.825}, {"member": "F", "r²SCAN": 0.841, "LDA": 0.836, "PBE0": 0.84, "ωB97M-V": 0.841, "Hartree–Fock": 0.845, "MP2": 0.84, "CCSD(T)": 0.841}, {"member": "Ne", "r²SCAN": 0.869, "LDA": 0.865, "PBE0": 0.869, "ωB97M-V": 0.87, "Hartree–Fock": 0.872, "MP2": 0.869, "CCSD(T)": 0.87}, {"member": "Na", "r²SCAN": 0.89, "LDA": 0.886, "PBE0": 0.89, "ωB97M-V": 0.891, "Hartree–Fock": 0.894, "MP2": 0.89, "CCSD(T)": 0.89}, {"member": "Mg", "r²SCAN": 0.91, "LDA": 0.905, "PBE0": 0.91, "ωB97M-V": 0.911, "Hartree–Fock": 0.915, "MP2": 0.909, "CCSD(T)": 0.91}, {"member": "Al", "r²SCAN": 0.93, "LDA": 0.925, "PBE0": 0.931, "ωB97M-V": 0.931, "Hartree–Fock": 0.936, "MP2": 0.93, "CCSD(T)": 0.931}, {"member": "Si", "r²SCAN": 0.95, "LDA": 0.944, "PBE0": 0.95, "ωB97M-V": 0.95, "Hartree–Fock": 0.957, "MP2": 0.949, "CCSD(T)": 0.95}, {"member": "P", "r²SCAN": 0.973, "LDA": 0.967, "PBE0": 0.973, "ωB97M-V": 0.973, "Hartree–Fock": 0.982, "MP2": 0.974, "CCSD(T)": 0.975}, {"member": "S", "r²SCAN": 0.989, "LDA": 0.983, "PBE0": 0.99, "ωB97M-V": 0.991, "Hartree–Fock": 0.998, "MP2": 0.99, "CCSD(T)": 0.991}, {"member": "Cl", "r²SCAN": 1.009, "LDA": 1.003, "PBE0": 1.009, "ωB97M-V": 1.011, "Hartree–Fock": 1.019, "MP2": 1.01, "CCSD(T)": 1.011}, {"member": "Ar", "r²SCAN": 1.034, "LDA": 1.027, "PBE0": 1.034, "ωB97M-V": 1.035, "Hartree–Fock": 1.044, "MP2": 1.034, "CCSD(T)": 1.036}, {"member": "K", "r²SCAN": 1.042, "LDA": 1.035, "PBE0": 1.043, "ωB97M-V": 1.045, "Hartree–Fock": 1.055, "MP2": 1.044, "CCSD(T)": 1.046}, {"member": "Ca", "r²SCAN": 1.041, "LDA": 1.035, "PBE0": 1.043, "ωB97M-V": 1.045, "Hartree–Fock": 1.056, "MP2": 1.044, "CCSD(T)": 1.047}, {"member": "Sc", "r²SCAN": 1.032, "LDA": 1.026, "PBE0": 1.034, "ωB97M-V": 1.036, "Hartree–Fock": 1.047, "MP2": 1.034, "CCSD(T)": 1.037}, {"member": "Ti", "r²SCAN": 1.027, "LDA": 1.019, "PBE0": 1.028, "ωB97M-V": 1.03, "Hartree–Fock": 1.041, "MP2": 1.027, "CCSD(T)": 1.03}, {"member": "V", "r²SCAN": 1.022, "LDA": 1.014, "PBE0": 1.023, "ωB97M-V": 1.024, "Hartree–Fock": 1.034, "MP2": 1.019, "CCSD(T)": 1.024}, {"member": "Cr", "r²SCAN": 1.02, "LDA": 1.011, "PBE0": 1.021, "ωB97M-V": 1.021, "Hartree–Fock": 1.032, "MP2": 1.015, "CCSD(T)": 1.02}, {"member": "Mn", "r²SCAN": 1.013, "LDA": 1.005, "PBE0": 1.015, "ωB97M-V": 1.016, "Hartree–Fock": 1.03, "MP2": 1.01, "CCSD(T)": 1.016}, {"member": "Fe", "r²SCAN": 1.003, "LDA": 0.996, "PBE0": 1.005, "ωB97M-V": 1.006, "Hartree–Fock": 1.02, "MP2": 0.998, "CCSD(T)": 1.006}, {"member": "Co", "r²SCAN": 0.997, "LDA": 0.991, "PBE0": 0.999, "ωB97M-V": 1.0, "Hartree–Fock": 1.012, "MP2": 0.993, "CCSD(T)": 0.999}, {"member": "Ni", "r²SCAN": 0.994, "LDA": 0.988, "PBE0": 0.994, "ωB97M-V": 0.995, "Hartree–Fock": 1.004, "MP2": 0.991, "CCSD(T)": 0.994}, {"member": "Cu", "r²SCAN": 0.996, "LDA": 0.992, "PBE0": 0.997, "ωB97M-V": 0.997, "Hartree–Fock": 0.999, "MP2": 0.996, "CCSD(T)": 0.996}, {"member": "Zn", "r²SCAN": 1.004, "LDA": 1.0, "PBE0": 1.005, "ωB97M-V": 1.006, "Hartree–Fock": 1.008, "MP2": 1.005, "CCSD(T)": 1.006}, {"member": "Ga", "r²SCAN": 1.016, "LDA": 1.011, "PBE0": 1.017, "ωB97M-V": 1.018, "Hartree–Fock": 1.021, "MP2": 1.014, "CCSD(T)": 1.016}, {"member": "Ge", "r²SCAN": 1.029, "LDA": 1.024, "PBE0": 1.03, "ωB97M-V": 1.03, "Hartree–Fock": 1.035, "MP2": 1.027, "CCSD(T)": 1.029}, {"member": "As", "r²SCAN": 1.049, "LDA": 1.043, "PBE0": 1.049, "ωB97M-V": 1.05, "Hartree–Fock": 1.057, "MP2": 1.048, "CCSD(T)": 1.049}, {"member": "Se", "r²SCAN": 1.065, "LDA": 1.059, "PBE0": 1.066, "ωB97M-V": 1.067, "Hartree–Fock": 1.073, "MP2": 1.064, "CCSD(T)": 1.066}, {"member": "Br", "r²SCAN": 1.087, "LDA": 1.081, "PBE0": 1.087, "ωB97M-V": 1.089, "Hartree–Fock": 1.096, "MP2": 1.086, "CCSD(T)": 1.088}, {"member": "Kr", "r²SCAN": 1.113, "LDA": 1.107, "PBE0": 1.113, "ωB97M-V": 1.115, "Hartree–Fock": 1.123, "MP2": 1.112, "CCSD(T)": 1.115}, {"member": "Rb", "r²SCAN": 1.127, "LDA": 1.119, "PBE0": 1.127, "ωB97M-V": 1.128, "Hartree–Fock": 1.137, "MP2": 1.127, "CCSD(T)": 1.129}, {"member": "Sr", "r²SCAN": 1.131, "LDA": 1.126, "PBE0": 1.132, "ωB97M-V": 1.135, "Hartree–Fock": 1.144, "MP2": 1.134, "CCSD(T)": 1.136}, {"member": "Y", "r²SCAN": 1.127, "LDA": 1.121, "PBE0": 1.128, "ωB97M-V": 1.131, "Hartree–Fock": 1.14, "MP2": 1.129, "CCSD(T)": 1.132}, {"member": "Zr", "r²SCAN": 1.125, "LDA": 1.118, "PBE0": 1.125, "ωB97M-V": 1.127, "Hartree–Fock": 1.138, "MP2": 1.125, "CCSD(T)": 1.128}, {"member": "Nb", "r²SCAN": 1.124, "LDA": 1.115, "PBE0": 1.123, "ωB97M-V": 1.124, "Hartree–Fock": 1.137, "MP2": 1.121, "CCSD(T)": 1.124}, {"member": "Mo", "r²SCAN": 1.123, "LDA": 1.114, "PBE0": 1.123, "ωB97M-V": 1.123, "Hartree–Fock": 1.138, "MP2": 1.119, "CCSD(T)": 1.123}, {"member": "Ru", "r²SCAN": 1.113, "LDA": 1.105, "PBE0": 1.113, "ωB97M-V": 1.113, "Hartree–Fock": 1.124, "MP2": 1.109, "CCSD(T)": 1.113}, {"member": "Rh", "r²SCAN": 1.11, "LDA": 1.103, "PBE0": 1.11, "ωB97M-V": 1.111, "Hartree–Fock": 1.119, "MP2": 1.107, "CCSD(T)": 1.11}, {"member": "Pd", "r²SCAN": 1.113, "LDA": 1.108, "PBE0": 1.114, "ωB97M-V": 1.115, "Hartree–Fock": 1.119, "MP2": 1.112, "CCSD(T)": 1.114}, {"member": "Ag", "r²SCAN": 1.12, "LDA": 1.115, "PBE0": 1.12, "ωB97M-V": 1.121, "Hartree–Fock": 1.126, "MP2": 1.118, "CCSD(T)": 1.12}, {"member": "Cd", "r²SCAN": 1.126, "LDA": 1.121, "PBE0": 1.126, "ωB97M-V": 1.127, "Hartree–Fock": 1.132, "MP2": 1.124, "CCSD(T)": 1.126}, {"member": "In", "r²SCAN": 1.134, "LDA": 1.129, "PBE0": 1.134, "ωB97M-V": 1.136, "Hartree–Fock": 1.141, "MP2": 1.135, "CCSD(T)": 1.136}, {"member": "Sn", "r²SCAN": 1.144, "LDA": 1.137, "PBE0": 1.144, "ωB97M-V": 1.145, "Hartree–Fock": 1.151, "MP2": 1.142, "CCSD(T)": 1.144}, {"member": "Sb", "r²SCAN": 1.159, "LDA": 1.152, "PBE0": 1.159, "ωB97M-V": 1.16, "Hartree–Fock": 1.168, "MP2": 1.158, "CCSD(T)": 1.16}, {"member": "Te", "r²SCAN": 1.172, "LDA": 1.165, "PBE0": 1.172, "ωB97M-V": 1.173, "Hartree–Fock": 1.18, "MP2": 1.17, "CCSD(T)": 1.172}, {"member": "I", "r²SCAN": 1.189, "LDA": 1.182, "PBE0": 1.189, "ωB97M-V": 1.191, "Hartree–Fock": 1.199, "MP2": 1.188, "CCSD(T)": 1.19}, {"member": "Xe", "r²SCAN": 1.21, "LDA": 1.203, "PBE0": 1.21, "ωB97M-V": 1.211, "Hartree–Fock": 1.22, "MP2": 1.209, "CCSD(T)": 1.211}, {"member": "Cs", "r²SCAN": 1.219, "LDA": 1.211, "PBE0": 1.219, "ωB97M-V": 1.221, "Hartree–Fock": 1.231, "MP2": 1.219, "CCSD(T)": 1.221}, {"member": "Ba", "r²SCAN": 1.218, "LDA": 1.211, "PBE0": 1.219, "ωB97M-V": 1.221, "Hartree–Fock": 1.233, "MP2": 1.221, "CCSD(T)": 1.223}, {"member": "La", "r²SCAN": 1.207, "LDA": 1.199, "PBE0": 1.208, "ωB97M-V": 1.21, "Hartree–Fock": 1.226, "MP2": 1.213, "CCSD(T)": 1.216}, {"member": "Lu", "r²SCAN": 1.141, "LDA": 1.135, "PBE0": 1.142, "ωB97M-V": 1.144, "Hartree–Fock": 1.151, "MP2": 1.143, "CCSD(T)": 1.146}, {"member": "Hf", "r²SCAN": 1.143, "LDA": 1.137, "PBE0": 1.145, "ωB97M-V": 1.146, "Hartree–Fock": 1.154, "MP2": 1.145, "CCSD(T)": 1.148}, {"member": "Ta", "r²SCAN": 1.146, "LDA": 1.139, "PBE0": 1.147, "ωB97M-V": 1.149, "Hartree–Fock": 1.158, "MP2": 1.143, "CCSD(T)": 1.147}, {"member": "W", "r²SCAN": 1.149, "LDA": 1.141, "PBE0": 1.15, "ωB97M-V": 1.15, "Hartree–Fock": 1.164, "MP2": 1.144, "CCSD(T)": 1.148}, {"member": "Re", "r²SCAN": 1.15, "LDA": 1.142, "PBE0": 1.151, "ωB97M-V": 1.153, "Hartree–Fock": 1.166, "MP2": 1.152, "CCSD(T)": 1.155}, {"member": "Os", "r²SCAN": 1.148, "LDA": 1.141, "PBE0": 1.149, "ωB97M-V": 1.15, "Hartree–Fock": 1.161, "MP2": 1.149, "CCSD(T)": 1.152}, {"member": "Ir", "r²SCAN": 1.149, "LDA": 1.143, "PBE0": 1.15, "ωB97M-V": 1.151, "Hartree–Fock": 1.16, "MP2": 1.15, "CCSD(T)": 1.153}, {"member": "Pt", "r²SCAN": 1.153, "LDA": 1.147, "PBE0": 1.154, "ωB97M-V": 1.155, "Hartree–Fock": 1.162, "MP2": 1.154, "CCSD(T)": 1.156}, {"member": "Au", "r²SCAN": 1.163, "LDA": 1.158, "PBE0": 1.164, "ωB97M-V": 1.165, "Hartree–Fock": 1.171, "MP2": 1.164, "CCSD(T)": 1.166}, {"member": "Hg", "r²SCAN": 1.175, "LDA": 1.169, "PBE0": 1.175, "ωB97M-V": 1.176, "Hartree–Fock": 1.181, "MP2": 1.175, "CCSD(T)": 1.177}, {"member": "Tl", "r²SCAN": 1.184, "LDA": 1.178, "PBE0": 1.184, "ωB97M-V": 1.185, "Hartree–Fock": 1.191, "MP2": 1.185, "CCSD(T)": 1.186}, {"member": "Pb", "r²SCAN": 1.194, "LDA": 1.187, "PBE0": 1.194, "ωB97M-V": 1.194, "Hartree–Fock": 1.202, "MP2": 1.192, "CCSD(T)": 1.194}, {"member": "Bi", "r²SCAN": 1.21, "LDA": 1.202, "PBE0": 1.209, "ωB97M-V": 1.21, "Hartree–Fock": 1.219, "MP2": 1.209, "CCSD(T)": 1.21}], "agreement": {"margin": 0.005, "all methods but Hartree–Fock": {"on_each_member's_sign": {"agree": 69, "disagree": 0}, "on_each_pair's_order": {"agree": 2244, "disagree": 0, "too_close_to_tell": 102}}, "all methods": {"on_each_member's_sign": {"agree": 69, "disagree": 0}, "on_each_pair's_order": {"agree": 2230, "disagree": 3, "too_close_to_tell": 113}}, "LDA against r²SCAN": {"on_each_member's_sign": {"agree": 69, "disagree": 0}, "on_each_pair's_order": {"agree": 2260, "disagree": 0, "too_close_to_tell": 86}, "mean_difference": -0.00613, "mean_absolute_difference_as_percent_of_the_mean_size": 0.6, "mean_absolute_difference_in_changes_between_members_as_percent_of_their_mean_size": 1.0}, "PBE0 against r²SCAN": {"on_each_member's_sign": {"agree": 69, "disagree": 0}, "on_each_pair's_order": {"agree": 2265, "disagree": 0, "too_close_to_tell": 81}, "mean_difference": 0.000493, "mean_absolute_difference_as_percent_of_the_mean_size": 0.1, "mean_absolute_difference_in_changes_between_members_as_percent_of_their_mean_size": 0.5}, "ωB97M-V against r²SCAN": {"on_each_member's_sign": {"agree": 69, "disagree": 0}, "on_each_pair's_order": {"agree": 2260, "disagree": 0, "too_close_to_tell": 86}, "mean_difference": 0.00157, "mean_absolute_difference_as_percent_of_the_mean_size": 0.2, "mean_absolute_difference_in_changes_between_members_as_percent_of_their_mean_size": 0.8}, "MP2 against r²SCAN": {"on_each_member's_sign": {"agree": 69, "disagree": 0}, "on_each_pair's_order": {"agree": 2255, "disagree": 0, "too_close_to_tell": 91}, "mean_difference": -0.000507, "mean_absolute_difference_as_percent_of_the_mean_size": 0.2, "mean_absolute_difference_in_changes_between_members_as_percent_of_their_mean_size": 1.4}, "CCSD(T) against r²SCAN": {"on_each_member's_sign": {"agree": 69, "disagree": 0}, "on_each_pair's_order": {"agree": 2254, "disagree": 0, "too_close_to_tell": 92}, "mean_difference": 0.00175, "mean_absolute_difference_as_percent_of_the_mean_size": 0.2, "mean_absolute_difference_in_changes_between_members_as_percent_of_their_mean_size": 1.3}, "Hartree–Fock against r²SCAN": {"on_each_member's_sign": {"agree": 69, "disagree": 0}, "on_each_pair's_order": {"agree": 2243, "disagree": 0, "too_close_to_tell": 103}, "mean_difference": 0.00946, "mean_absolute_difference_as_percent_of_the_mean_size": 0.9, "mean_absolute_difference_in_changes_between_members_as_percent_of_their_mean_size": 2.7}}}, {"quantity": "the closest approach at 100 eV less the ZBL formula's, in % of that", "methods_and_checks": ["All-electron calculations in PySCF, spin-unrestricted, with scalar relativity (spin-free X2C), Gaussian nuclei, density fitting and no spin–orbit coupling. The basis is Dyall's uncontracted all-electron triple-zeta one, to which we added even-tempered diffuse functions, and d and f functions in its gaps. It has no counterpoise correction. Of the functionals, r²SCAN is the main one, and only ωB97M-V has a term for dispersion. At each distance r²SCAN searched the spins and the numbers of filled σ, π, δ and φ orbitals, in the like double-zeta basis, with real orbitals and the symmetry C2v. It moved one electron at a time, tried the neighbouring distances' configurations and orbitals, and tried opposite spins on the two atoms. The other methods ranked up to twelve of its configurations within 2 eV of its lowest, in that basis. Its own lowest few and each of theirs were then run in the triple-zeta basis, where each method gives its lowest. They all start from r²SCAN's orbitals, so they can miss a state that it puts higher or lacks, as where Hartree–Fock would part the two spins further, or slide into another of the same symmetry. No solution's stability was tested, so one may be a saddle point, and too high. For each free atom, up to eight within 2 eV were run in every method. A d-block atom was also run from every high-spin filling of its s and d orbitals, and of their hybrids. Under about 100 eV, Hartree–Fock then made a like search of its own for the pair, and gives the lower of its two results. MP2 and CCSD(T) weren't run on that search's states. The turning point of a head-on collision with that energy in the centre-of-mass frame, by interpolating each method's energies. MP2 and CCSD(T) freeze the inner shells of heavy pairs. Hartree–Fock has no correlation, so it's also tallied apart. Pairs of noble gases missed our check against 26 curves of 14 pairs, which were fitted to the scattering of fast beams between 1954 and 1974, and mostly come from one review (Leonas, Sov. Phys. Usp. 15, 266 (1973)). At the middles of those curves, from 0.4 to 78 eV, r²SCAN's closest approach is off by a mean 5.4% (the mark was 5%, the signed mean is +3.7% and the worst 13%), CCSD(T)'s by 5.4% and the ZBL formula's by 9.7%. In its changes between pairs, of a mean 0.61 Å, r²SCAN is off by 21% (the mark was a third), with the right sign in 219 of the 222 over 0.1 Å. Other pairs are unchecked."], "members": [{"member": "H", "r²SCAN": -7.8, "LDA": -8.0, "PBE0": -7.7, "ωB97M-V": -7.8, "Hartree–Fock": -7.3, "MP2": -7.8, "CCSD(T)": -7.8}, {"member": "He", "r²SCAN": -4.6, "LDA": -5.1, "PBE0": -4.6, "ωB97M-V": -4.6, "Hartree–Fock": -4.0, "MP2": -4.7, "CCSD(T)": -4.6}, {"member": "Li", "r²SCAN": -4.0, "LDA": -4.5, "PBE0": -3.9, "ωB97M-V": -3.9, "Hartree–Fock": -3.4, "MP2": -4.0, "CCSD(T)": -4.0}, {"member": "Be", "r²SCAN": -4.4, "LDA": -4.9, "PBE0": -4.3, "ωB97M-V": -4.3, "Hartree–Fock": -3.7, "MP2": -4.4, "CCSD(T)": -4.3}, {"member": "B", "r²SCAN": -4.3, "LDA": -4.9, "PBE0": -4.2, "ωB97M-V": -4.1, "Hartree–Fock": -3.5, "MP2": -4.3, "CCSD(T)": -4.1}, {"member": "C", "r²SCAN": -4.3, "LDA": -5.0, "PBE0": -4.3, "ωB97M-V": -4.2, "Hartree–Fock": -3.3, "MP2": -4.4, "CCSD(T)": -4.2}, {"member": "N", "r²SCAN": -4.6, "LDA": -5.3, "PBE0": -4.7, "ωB97M-V": -4.6, "Hartree–Fock": -3.6, "MP2": -4.7, "CCSD(T)": -4.5}, {"member": "O", "r²SCAN": -6.0, "LDA": -6.5, "PBE0": -6.0, "ωB97M-V": -5.9, "Hartree–Fock": -5.2, "MP2": -6.0, "CCSD(T)": -5.8}, {"member": "F", "r²SCAN": -6.4, "LDA": -6.9, "PBE0": -6.4, "ωB97M-V": -6.3, "Hartree–Fock": -5.9, "MP2": -6.4, "CCSD(T)": -6.3}, {"member": "Ne", "r²SCAN": -5.2, "LDA": -5.6, "PBE0": -5.2, "ωB97M-V": -5.1, "Hartree–Fock": -4.9, "MP2": -5.2, "CCSD(T)": -5.2}, {"member": "Na", "r²SCAN": -4.8, "LDA": -5.2, "PBE0": -4.7, "ωB97M-V": -4.7, "Hartree–Fock": -4.3, "MP2": -4.8, "CCSD(T)": -4.7}, {"member": "Mg", "r²SCAN": -4.2, "LDA": -4.7, "PBE0": -4.2, "ωB97M-V": -4.1, "Hartree–Fock": -3.7, "MP2": -4.3, "CCSD(T)": -4.2}, {"member": "Al", "r²SCAN": -3.6, "LDA": -4.1, "PBE0": -3.5, "ωB97M-V": -3.4, "Hartree–Fock": -2.9, "MP2": -3.6, "CCSD(T)": -3.5}, {"member": "Si", "r²SCAN": -2.8, "LDA": -3.4, "PBE0": -2.8, "ωB97M-V": -2.8, "Hartree–Fock": -2.1, "MP2": -2.9, "CCSD(T)": -2.8}, {"member": "P", "r²SCAN": -1.7, "LDA": -2.3, "PBE0": -1.7, "ωB97M-V": -1.6, "Hartree–Fock": -0.8, "MP2": -1.6, "CCSD(T)": -1.5}, {"member": "S", "r²SCAN": -1.2, "LDA": -1.8, "PBE0": -1.1, "ωB97M-V": -1.0, "Hartree–Fock": -0.3, "MP2": -1.1, "CCSD(T)": -0.9}, {"member": "Cl", "r²SCAN": -0.2, "LDA": -0.8, "PBE0": -0.2, "ωB97M-V": -0.1, "Hartree–Fock": 0.7, "MP2": -0.2, "CCSD(T)": 0.0}, {"member": "Ar", "r²SCAN": 1.2, "LDA": 0.5, "PBE0": 1.2, "ωB97M-V": 1.4, "Hartree–Fock": 2.2, "MP2": 1.2, "CCSD(T)": 1.4}, {"member": "K", "r²SCAN": 1.1, "LDA": 0.5, "PBE0": 1.2, "ωB97M-V": 1.4, "Hartree–Fock": 2.4, "MP2": 1.3, "CCSD(T)": 1.4}, {"member": "Ca", "r²SCAN": 0.2, "LDA": -0.4, "PBE0": 0.3, "ωB97M-V": 0.6, "Hartree–Fock": 1.6, "MP2": 0.5, "CCSD(T)": 0.7}, {"member": "Sc", "r²SCAN": -1.5, "LDA": -2.1, "PBE0": -1.3, "ωB97M-V": -1.1, "Hartree–Fock": 0.0, "MP2": -1.3, "CCSD(T)": -1.0}, {"member": "Ti", "r²SCAN": -2.7, "LDA": -3.4, "PBE0": -2.6, "ωB97M-V": -2.4, "Hartree–Fock": -1.4, "MP2": -2.7, "CCSD(T)": -2.4}, {"member": "V", "r²SCAN": -3.8, "LDA": -4.6, "PBE0": -3.7, "ωB97M-V": -3.7, "Hartree–Fock": -2.7, "MP2": -4.2, "CCSD(T)": -3.7}, {"member": "Cr", "r²SCAN": -4.7, "LDA": -5.5, "PBE0": -4.6, "ωB97M-V": -4.6, "Hartree–Fock": -3.6, "MP2": -5.2, "CCSD(T)": -4.7}, {"member": "Mn", "r²SCAN": -5.9, "LDA": -6.7, "PBE0": -5.8, "ωB97M-V": -5.6, "Hartree–Fock": -4.4, "MP2": -6.2, "CCSD(T)": -5.6}, {"member": "Fe", "r²SCAN": -7.4, "LDA": -8.1, "PBE0": -7.2, "ωB97M-V": -7.1, "Hartree–Fock": -5.9, "MP2": -7.9, "CCSD(T)": -7.2}, {"member": "Co", "r²SCAN": -8.5, "LDA": -9.1, "PBE0": -8.3, "ωB97M-V": -8.2, "Hartree–Fock": -7.1, "MP2": -8.8, "CCSD(T)": -8.3}, {"member": "Ni", "r²SCAN": -9.3, "LDA": -9.8, "PBE0": -9.2, "ωB97M-V": -9.2, "Hartree–Fock": -8.4, "MP2": -9.5, "CCSD(T)": -9.3}, {"member": "Cu", "r²SCAN": -9.6, "LDA": -9.9, "PBE0": -9.5, "ωB97M-V": -9.4, "Hartree–Fock": -9.3, "MP2": -9.6, "CCSD(T)": -9.6}, {"member": "Zn", "r²SCAN": -9.3, "LDA": -9.6, "PBE0": -9.2, "ωB97M-V": -9.1, "Hartree–Fock": -8.9, "MP2": -9.2, "CCSD(T)": -9.1}, {"member": "Ga", "r²SCAN": -8.7, "LDA": -9.1, "PBE0": -8.6, "ωB97M-V": -8.5, "Hartree–Fock": -8.2, "MP2": -8.8, "CCSD(T)": -8.7}, {"member": "Ge", "r²SCAN": -7.9, "LDA": -8.4, "PBE0": -7.8, "ωB97M-V": -7.8, "Hartree–Fock": -7.3, "MP2": -8.1, "CCSD(T)": -7.9}, {"member": "As", "r²SCAN": -6.6, "LDA": -7.1, "PBE0": -6.5, "ωB97M-V": -6.4, "Hartree–Fock": -5.8, "MP2": -6.6, "CCSD(T)": -6.5}, {"member": "Se", "r²SCAN": -5.5, "LDA": -6.0, "PBE0": -5.4, "ωB97M-V": -5.3, "Hartree–Fock": -4.8, "MP2": -5.6, "CCSD(T)": -5.4}, {"member": "Br", "r²SCAN": -3.9, "LDA": -4.5, "PBE0": -3.9, "ωB97M-V": -3.8, "Hartree–Fock": -3.2, "MP2": -4.0, "CCSD(T)": -3.9}, {"member": "Kr", "r²SCAN": -2.0, "LDA": -2.6, "PBE0": -2.0, "ωB97M-V": -1.8, "Hartree–Fock": -1.2, "MP2": -2.1, "CCSD(T)": -1.9}, {"member": "Rb", "r²SCAN": -1.2, "LDA": -1.8, "PBE0": -1.2, "ωB97M-V": -1.1, "Hartree–Fock": -0.3, "MP2": -1.1, "CCSD(T)": -1.0}, {"member": "Sr", "r²SCAN": -1.1, "LDA": -1.6, "PBE0": -1.0, "ωB97M-V": -0.8, "Hartree–Fock": 0.0, "MP2": -0.9, "CCSD(T)": -0.7}, {"member": "Y", "r²SCAN": -1.8, "LDA": -2.4, "PBE0": -1.8, "ωB97M-V": -1.5, "Hartree–Fock": -0.8, "MP2": -1.7, "CCSD(T)": -1.5}, {"member": "Zr", "r²SCAN": -2.3, "LDA": -3.0, "PBE0": -2.4, "ωB97M-V": -2.2, "Hartree–Fock": -1.3, "MP2": -2.4, "CCSD(T)": -2.1}, {"member": "Nb", "r²SCAN": -2.8, "LDA": -3.6, "PBE0": -2.9, "ωB97M-V": -2.8, "Hartree–Fock": -1.7, "MP2": -3.1, "CCSD(T)": -2.8}, {"member": "Mo", "r²SCAN": -3.2, "LDA": -4.0, "PBE0": -3.2, "ωB97M-V": -3.2, "Hartree–Fock": -1.9, "MP2": -3.5, "CCSD(T)": -3.2}, {"member": "Ru", "r²SCAN": -4.7, "LDA": -5.3, "PBE0": -4.6, "ωB97M-V": -4.6, "Hartree–Fock": -3.6, "MP2": -5.0, "CCSD(T)": -4.6}, {"member": "Rh", "r²SCAN": -5.2, "LDA": -5.7, "PBE0": -5.2, "ωB97M-V": -5.1, "Hartree–Fock": -4.4, "MP2": -5.4, "CCSD(T)": -5.2}, {"member": "Pd", "r²SCAN": -5.2, "LDA": -5.6, "PBE0": -5.1, "ωB97M-V": -5.0, "Hartree–Fock": -4.7, "MP2": -5.3, "CCSD(T)": -5.1}, {"member": "Ag", "r²SCAN": -4.9, "LDA": -5.3, "PBE0": -4.8, "ωB97M-V": -4.8, "Hartree–Fock": -4.4, "MP2": -5.0, "CCSD(T)": -4.9}, {"member": "Cd", "r²SCAN": -4.6, "LDA": -5.0, "PBE0": -4.6, "ωB97M-V": -4.5, "Hartree–Fock": -4.1, "MP2": -4.8, "CCSD(T)": -4.6}, {"member": "In", "r²SCAN": -4.2, "LDA": -4.6, "PBE0": -4.1, "ωB97M-V": -4.0, "Hartree–Fock": -3.6, "MP2": -4.1, "CCSD(T)": -4.0}, {"member": "Sn", "r²SCAN": -3.6, "LDA": -4.1, "PBE0": -3.6, "ωB97M-V": -3.5, "Hartree–Fock": -2.9, "MP2": -3.7, "CCSD(T)": -3.6}, {"member": "Sb", "r²SCAN": -2.5, "LDA": -3.1, "PBE0": -2.6, "ωB97M-V": -2.5, "Hartree–Fock": -1.8, "MP2": -2.6, "CCSD(T)": -2.5}, {"member": "Te", "r²SCAN": -1.7, "LDA": -2.3, "PBE0": -1.7, "ωB97M-V": -1.6, "Hartree–Fock": -1.0, "MP2": -1.8, "CCSD(T)": -1.7}, {"member": "I", "r²SCAN": -0.5, "LDA": -1.1, "PBE0": -0.5, "ωB97M-V": -0.4, "Hartree–Fock": 0.3, "MP2": -0.6, "CCSD(T)": -0.4}, {"member": "Xe", "r²SCAN": 1.0, "LDA": 0.4, "PBE0": 1.0, "ωB97M-V": 1.1, "Hartree–Fock": 1.9, "MP2": 0.9, "CCSD(T)": 1.1}, {"member": "Cs", "r²SCAN": 1.5, "LDA": 0.9, "PBE0": 1.5, "ωB97M-V": 1.7, "Hartree–Fock": 2.5, "MP2": 1.5, "CCSD(T)": 1.7}, {"member": "Ba", "r²SCAN": 1.2, "LDA": 0.6, "PBE0": 1.3, "ωB97M-V": 1.5, "Hartree–Fock": 2.5, "MP2": 1.5, "CCSD(T)": 1.7}, {"member": "La", "r²SCAN": 0.1, "LDA": -0.6, "PBE0": 0.2, "ωB97M-V": 0.4, "Hartree–Fock": 1.7, "MP2": 0.6, "CCSD(T)": 0.8}, {"member": "Lu", "r²SCAN": -7.8, "LDA": -8.2, "PBE0": -7.7, "ωB97M-V": -7.5, "Hartree–Fock": -6.9, "MP2": -7.6, "CCSD(T)": -7.4}, {"member": "Hf", "r²SCAN": -7.7, "LDA": -8.2, "PBE0": -7.6, "ωB97M-V": -7.5, "Hartree–Fock": -6.8, "MP2": -7.6, "CCSD(T)": -7.4}, {"member": "Ta", "r²SCAN": -7.6, "LDA": -8.2, "PBE0": -7.6, "ωB97M-V": -7.4, "Hartree–Fock": -6.7, "MP2": -7.9, "CCSD(T)": -7.6}, {"member": "W", "r²SCAN": -7.5, "LDA": -8.2, "PBE0": -7.5, "ωB97M-V": -7.5, "Hartree–Fock": -6.3, "MP2": -7.9, "CCSD(T)": -7.6}, {"member": "Re", "r²SCAN": -7.6, "LDA": -8.2, "PBE0": -7.5, "ωB97M-V": -7.4, "Hartree–Fock": -6.4, "MP2": -7.4, "CCSD(T)": -7.2}, {"member": "Os", "r²SCAN": -7.9, "LDA": -8.5, "PBE0": -7.8, "ωB97M-V": -7.7, "Hartree–Fock": -6.8, "MP2": -7.8, "CCSD(T)": -7.6}, {"member": "Ir", "r²SCAN": -7.9, "LDA": -8.5, "PBE0": -7.9, "ωB97M-V": -7.8, "Hartree–Fock": -7.1, "MP2": -7.9, "CCSD(T)": -7.7}, {"member": "Pt", "r²SCAN": -7.8, "LDA": -8.2, "PBE0": -7.7, "ωB97M-V": -7.6, "Hartree–Fock": -7.1, "MP2": -7.7, "CCSD(T)": -7.5}, {"member": "Au", "r²SCAN": -7.1, "LDA": -7.5, "PBE0": -7.0, "ωB97M-V": -6.9, "Hartree–Fock": -6.5, "MP2": -7.0, "CCSD(T)": -6.9}, {"member": "Hg", "r²SCAN": -6.3, "LDA": -6.7, "PBE0": -6.3, "ωB97M-V": -6.2, "Hartree–Fock": -5.8, "MP2": -6.3, "CCSD(T)": -6.1}, {"member": "Tl", "r²SCAN": -5.7, "LDA": -6.2, "PBE0": -5.7, "ωB97M-V": -5.6, "Hartree–Fock": -5.2, "MP2": -5.6, "CCSD(T)": -5.5}, {"member": "Pb", "r²SCAN": -5.0, "LDA": -5.6, "PBE0": -5.0, "ωB97M-V": -5.0, "Hartree–Fock": -4.4, "MP2": -5.2, "CCSD(T)": -5.0}, {"member": "Bi", "r²SCAN": -3.9, "LDA": -4.5, "PBE0": -3.9, "ωB97M-V": -3.9, "Hartree–Fock": -3.2, "MP2": -4.0, "CCSD(T)": -3.8}], "agreement": {"margin": 0.5, "all methods but Hartree–Fock": {"on_each_member's_sign": {"agree": 62, "disagree": 1, "too_close_to_tell": 6}, "on_each_pair's_order": {"agree": 2034, "disagree": 0, "too_close_to_tell": 312}}, "all methods": {"on_each_member's_sign": {"agree": 58, "disagree": 2, "too_close_to_tell": 9}, "on_each_pair's_order": {"agree": 1996, "disagree": 2, "too_close_to_tell": 348}}, "LDA against r²SCAN": {"on_each_member's_sign": {"agree": 62, "disagree": 0, "too_close_to_tell": 7}, "on_each_pair's_order": {"agree": 2062, "disagree": 0, "too_close_to_tell": 284}, "mean_difference": -0.557, "mean_absolute_difference_as_percent_of_the_mean_size": 12.3, "mean_absolute_difference_in_changes_between_members_as_percent_of_their_mean_size": 4.1}, "PBE0 against r²SCAN": {"on_each_member's_sign": {"agree": 65, "disagree": 0, "too_close_to_tell": 4}, "on_each_pair's_order": {"agree": 2077, "disagree": 0, "too_close_to_tell": 269}, "mean_difference": 0.0507, "mean_absolute_difference_as_percent_of_the_mean_size": 1.4, "mean_absolute_difference_in_changes_between_members_as_percent_of_their_mean_size": 2.1}, "ωB97M-V against r²SCAN": {"on_each_member's_sign": {"agree": 65, "disagree": 0, "too_close_to_tell": 4}, "on_each_pair's_order": {"agree": 2070, "disagree": 0, "too_close_to_tell": 276}, "mean_difference": 0.151, "mean_absolute_difference_as_percent_of_the_mean_size": 3.3, "mean_absolute_difference_in_changes_between_members_as_percent_of_their_mean_size": 3.3}, "MP2 against r²SCAN": {"on_each_member's_sign": {"agree": 65, "disagree": 0, "too_close_to_tell": 4}, "on_each_pair's_order": {"agree": 2066, "disagree": 0, "too_close_to_tell": 280}, "mean_difference": -0.0464, "mean_absolute_difference_as_percent_of_the_mean_size": 3.1, "mean_absolute_difference_in_changes_between_members_as_percent_of_their_mean_size": 6.0}, "CCSD(T) against r²SCAN": {"on_each_member's_sign": {"agree": 65, "disagree": 0, "too_close_to_tell": 4}, "on_each_pair's_order": {"agree": 2066, "disagree": 0, "too_close_to_tell": 280}, "mean_difference": 0.151, "mean_absolute_difference_as_percent_of_the_mean_size": 3.4, "mean_absolute_difference_in_changes_between_members_as_percent_of_their_mean_size": 5.0}, "Hartree–Fock against r²SCAN": {"on_each_member's_sign": {"agree": 61, "disagree": 0, "too_close_to_tell": 8}, "on_each_pair's_order": {"agree": 2034, "disagree": 0, "too_close_to_tell": 312}, "mean_difference": 0.861, "mean_absolute_difference_as_percent_of_the_mean_size": 19.0, "mean_absolute_difference_in_changes_between_members_as_percent_of_their_mean_size": 10.6}}}, {"quantity": "the closest approach at 1000 eV, in Å", "methods_and_checks": ["All-electron calculations in PySCF, spin-unrestricted, with scalar relativity (spin-free X2C), Gaussian nuclei, density fitting and no spin–orbit coupling. The basis is Dyall's uncontracted all-electron triple-zeta one, to which we added even-tempered diffuse functions, and d and f functions in its gaps. It has no counterpoise correction. Of the functionals, r²SCAN is the main one, and only ωB97M-V has a term for dispersion. At each distance r²SCAN searched the spins and the numbers of filled σ, π, δ and φ orbitals, in the like double-zeta basis, with real orbitals and the symmetry C2v. It moved one electron at a time, tried the neighbouring distances' configurations and orbitals, and tried opposite spins on the two atoms. The other methods ranked up to twelve of its configurations within 2 eV of its lowest, in that basis. Its own lowest few and each of theirs were then run in the triple-zeta basis, where each method gives its lowest. They all start from r²SCAN's orbitals, so they can miss a state that it puts higher or lacks, as where Hartree–Fock would part the two spins further, or slide into another of the same symmetry. No solution's stability was tested, so one may be a saddle point, and too high. For each free atom, up to eight within 2 eV were run in every method. A d-block atom was also run from every high-spin filling of its s and d orbitals, and of their hybrids. Under about 100 eV, Hartree–Fock then made a like search of its own for the pair, and gives the lower of its two results. MP2 and CCSD(T) weren't run on that search's states. The turning point of a head-on collision with that energy in the centre-of-mass frame, by interpolating each method's energies. MP2 and CCSD(T) freeze the inner shells of heavy pairs. Hartree–Fock has no correlation, so it's also tallied apart. Pairs of noble gases missed our check against 26 curves of 14 pairs, which were fitted to the scattering of fast beams between 1954 and 1974, and mostly come from one review (Leonas, Sov. Phys. Usp. 15, 266 (1973)). At the middles of those curves, from 0.4 to 78 eV, r²SCAN's closest approach is off by a mean 5.4% (the mark was 5%, the signed mean is +3.7% and the worst 13%), CCSD(T)'s by 5.4% and the ZBL formula's by 9.7%. In its changes between pairs, of a mean 0.61 Å, r²SCAN is off by 21% (the mark was a third), with the right sign in 219 of the 222 over 0.1 Å. Other pairs are unchecked."], "members": [{"member": "H", "r²SCAN": 0.168, "LDA": 0.168, "PBE0": 0.168, "ωB97M-V": 0.168, "Hartree–Fock": 0.169, "MP2": 0.168, "CCSD(T)": 0.168}, {"member": "He", "r²SCAN": 0.234, "LDA": 0.234, "PBE0": 0.234, "ωB97M-V": 0.234, "Hartree–Fock": 0.234, "MP2": 0.234, "CCSD(T)": 0.234}, {"member": "Li", "r²SCAN": 0.279, "LDA": 0.279, "PBE0": 0.279, "ωB97M-V": 0.279, "Hartree–Fock": 0.28, "MP2": 0.279, "CCSD(T)": 0.279}, {"member": "Be", "r²SCAN": 0.319, "LDA": 0.318, "PBE0": 0.319, "ωB97M-V": 0.319, "Hartree–Fock": 0.319, "MP2": 0.319, "CCSD(T)": 0.319}, {"member": "B", "r²SCAN": 0.352, "LDA": 0.352, "PBE0": 0.352, "ωB97M-V": 0.353, "Hartree–Fock": 0.353, "MP2": 0.353, "CCSD(T)": 0.353}, {"member": "C", "r²SCAN": 0.376, "LDA": 0.375, "PBE0": 0.376, "ωB97M-V": 0.376, "Hartree–Fock": 0.376, "MP2": 0.376, "CCSD(T)": 0.376}, {"member": "N", "r²SCAN": 0.393, "LDA": 0.393, "PBE0": 0.393, "ωB97M-V": 0.393, "Hartree–Fock": 0.394, "MP2": 0.393, "CCSD(T)": 0.393}, {"member": "O", "r²SCAN": 0.409, "LDA": 0.408, "PBE0": 0.409, "ωB97M-V": 0.409, "Hartree–Fock": 0.41, "MP2": 0.409, "CCSD(T)": 0.409}, {"member": "F", "r²SCAN": 0.424, "LDA": 0.424, "PBE0": 0.424, "ωB97M-V": 0.425, "Hartree–Fock": 0.425, "MP2": 0.425, "CCSD(T)": 0.425}, {"member": "Ne", "r²SCAN": 0.44, "LDA": 0.439, "PBE0": 0.44, "ωB97M-V": 0.44, "Hartree–Fock": 0.44, "MP2": 0.44, "CCSD(T)": 0.44}, {"member": "Na", "r²SCAN": 0.454, "LDA": 0.453, "PBE0": 0.454, "ωB97M-V": 0.454, "Hartree–Fock": 0.455, "MP2": 0.454, "CCSD(T)": 0.454}, {"member": "Mg", "r²SCAN": 0.468, "LDA": 0.467, "PBE0": 0.468, "ωB97M-V": 0.468, "Hartree–Fock": 0.468, "MP2": 0.468, "CCSD(T)": 0.468}, {"member": "Al", "r²SCAN": 0.481, "LDA": 0.48, "PBE0": 0.481, "ωB97M-V": 0.481, "Hartree–Fock": 0.482, "MP2": 0.481, "CCSD(T)": 0.482}, {"member": "Si", "r²SCAN": 0.494, "LDA": 0.493, "PBE0": 0.494, "ωB97M-V": 0.494, "Hartree–Fock": 0.495, "MP2": 0.494, "CCSD(T)": 0.495}, {"member": "P", "r²SCAN": 0.505, "LDA": 0.504, "PBE0": 0.505, "ωB97M-V": 0.506, "Hartree–Fock": 0.507, "MP2": 0.506, "CCSD(T)": 0.506}, {"member": "S", "r²SCAN": 0.514, "LDA": 0.513, "PBE0": 0.514, "ωB97M-V": 0.514, "Hartree–Fock": 0.515, "MP2": 0.515, "CCSD(T)": 0.515}, {"member": "Cl", "r²SCAN": 0.521, "LDA": 0.52, "PBE0": 0.521, "ωB97M-V": 0.521, "Hartree–Fock": 0.522, "MP2": 0.522, "CCSD(T)": 0.522}, {"member": "Ar", "r²SCAN": 0.527, "LDA": 0.526, "PBE0": 0.527, "ωB97M-V": 0.528, "Hartree–Fock": 0.528, "MP2": 0.528, "CCSD(T)": 0.528}, {"member": "K", "r²SCAN": 0.532, "LDA": 0.53, "PBE0": 0.531, "ωB97M-V": 0.532, "Hartree–Fock": 0.532, "MP2": 0.532, "CCSD(T)": 0.532}, {"member": "Ca", "r²SCAN": 0.535, "LDA": 0.534, "PBE0": 0.535, "ωB97M-V": 0.535, "Hartree–Fock": 0.536, "MP2": 0.535, "CCSD(T)": 0.535}, {"member": "Sc", "r²SCAN": 0.538, "LDA": 0.536, "PBE0": 0.537, "ωB97M-V": 0.538, "Hartree–Fock": 0.539, "MP2": 0.538, "CCSD(T)": 0.538}, {"member": "Ti", "r²SCAN": 0.54, "LDA": 0.539, "PBE0": 0.54, "ωB97M-V": 0.54, "Hartree–Fock": 0.541, "MP2": 0.54, "CCSD(T)": 0.54}, {"member": "V", "r²SCAN": 0.543, "LDA": 0.542, "PBE0": 0.543, "ωB97M-V": 0.543, "Hartree–Fock": 0.544, "MP2": 0.543, "CCSD(T)": 0.543}, {"member": "Cr", "r²SCAN": 0.547, "LDA": 0.546, "PBE0": 0.547, "ωB97M-V": 0.547, "Hartree–Fock": 0.548, "MP2": 0.547, "CCSD(T)": 0.547}, {"member": "Mn", "r²SCAN": 0.552, "LDA": 0.551, "PBE0": 0.552, "ωB97M-V": 0.552, "Hartree–Fock": 0.553, "MP2": 0.552, "CCSD(T)": 0.552}, {"member": "Fe", "r²SCAN": 0.557, "LDA": 0.556, "PBE0": 0.557, "ωB97M-V": 0.558, "Hartree–Fock": 0.559, "MP2": 0.557, "CCSD(T)": 0.558}, {"member": "Co", "r²SCAN": 0.563, "LDA": 0.562, "PBE0": 0.563, "ωB97M-V": 0.563, "Hartree–Fock": 0.564}, {"member": "Ni", "r²SCAN": 0.568, "LDA": 0.567, "PBE0": 0.568, "ωB97M-V": 0.569, "Hartree–Fock": 0.57}, {"member": "Cu", "r²SCAN": 0.574, "LDA": 0.573, "PBE0": 0.574, "ωB97M-V": 0.575, "Hartree–Fock": 0.575}, {"member": "Zn", "r²SCAN": 0.581, "LDA": 0.58, "PBE0": 0.581, "ωB97M-V": 0.581, "Hartree–Fock": 0.582, "MP2": 0.582, "CCSD(T)": 0.582}, {"member": "Ga", "r²SCAN": 0.588, "LDA": 0.587, "PBE0": 0.588, "ωB97M-V": 0.588, "Hartree–Fock": 0.588}, {"member": "Ge", "r²SCAN": 0.595, "LDA": 0.594, "PBE0": 0.595, "ωB97M-V": 0.595, "Hartree–Fock": 0.596}, {"member": "As", "r²SCAN": 0.602, "LDA": 0.601, "PBE0": 0.602, "ωB97M-V": 0.603, "Hartree–Fock": 0.603}, {"member": "Se", "r²SCAN": 0.608, "LDA": 0.607, "PBE0": 0.608, "ωB97M-V": 0.609, "Hartree–Fock": 0.609}, {"member": "Br", "r²SCAN": 0.613, "LDA": 0.611, "PBE0": 0.612, "ωB97M-V": 0.613, "Hartree–Fock": 0.614, "MP2": 0.612, "CCSD(T)": 0.612}, {"member": "Kr", "r²SCAN": 0.616, "LDA": 0.615, "PBE0": 0.616, "ωB97M-V": 0.617, "Hartree–Fock": 0.617, "MP2": 0.616, "CCSD(T)": 0.616}, {"member": "Rb", "r²SCAN": 0.619, "LDA": 0.618, "PBE0": 0.619, "ωB97M-V": 0.619, "Hartree–Fock": 0.62, "MP2": 0.619, "CCSD(T)": 0.619}, {"member": "Sr", "r²SCAN": 0.62, "LDA": 0.619, "PBE0": 0.62, "ωB97M-V": 0.621, "Hartree–Fock": 0.621, "MP2": 0.621, "CCSD(T)": 0.621}, {"member": "Y", "r²SCAN": 0.621, "LDA": 0.62, "PBE0": 0.621, "ωB97M-V": 0.622, "Hartree–Fock": 0.622, "MP2": 0.622, "CCSD(T)": 0.622}, {"member": "Zr", "r²SCAN": 0.622, "LDA": 0.621, "PBE0": 0.622, "ωB97M-V": 0.623, "Hartree–Fock": 0.623, "MP2": 0.622, "CCSD(T)": 0.623}, {"member": "Nb", "r²SCAN": 0.624, "LDA": 0.623, "PBE0": 0.624, "ωB97M-V": 0.624, "Hartree–Fock": 0.625, "MP2": 0.624, "CCSD(T)": 0.624}, {"member": "Mo", "r²SCAN": 0.626, "LDA": 0.625, "PBE0": 0.626, "ωB97M-V": 0.626, "Hartree–Fock": 0.627, "MP2": 0.626, "CCSD(T)": 0.626}, {"member": "Ru", "r²SCAN": 0.632, "LDA": 0.631, "PBE0": 0.632, "ωB97M-V": 0.632, "Hartree–Fock": 0.633, "MP2": 0.632, "CCSD(T)": 0.632}, {"member": "Rh", "r²SCAN": 0.636, "LDA": 0.635, "PBE0": 0.636, "ωB97M-V": 0.636, "Hartree–Fock": 0.637, "MP2": 0.636, "CCSD(T)": 0.636}, {"member": "Pd", "r²SCAN": 0.64, "LDA": 0.639, "PBE0": 0.64, "ωB97M-V": 0.641, "Hartree–Fock": 0.641, "MP2": 0.64, "CCSD(T)": 0.64}, {"member": "Ag", "r²SCAN": 0.647, "LDA": 0.645, "PBE0": 0.646, "ωB97M-V": 0.647, "Hartree–Fock": 0.647, "MP2": 0.646, "CCSD(T)": 0.647}, {"member": "Cd", "r²SCAN": 0.653, "LDA": 0.652, "PBE0": 0.653, "ωB97M-V": 0.653, "Hartree–Fock": 0.654}, {"member": "In", "r²SCAN": 0.659, "LDA": 0.657, "PBE0": 0.658, "ωB97M-V": 0.659, "Hartree–Fock": 0.66, "MP2": 0.659, "CCSD(T)": 0.659}, {"member": "Sn", "r²SCAN": 0.664, "LDA": 0.662, "PBE0": 0.664, "ωB97M-V": 0.664, "Hartree–Fock": 0.665}, {"member": "Sb", "r²SCAN": 0.669, "LDA": 0.667, "PBE0": 0.668, "ωB97M-V": 0.669, "Hartree–Fock": 0.67}, {"member": "Te", "r²SCAN": 0.673, "LDA": 0.671, "PBE0": 0.673, "ωB97M-V": 0.673, "Hartree–Fock": 0.675}, {"member": "I", "r²SCAN": 0.677, "LDA": 0.675, "PBE0": 0.677, "ωB97M-V": 0.677, "Hartree–Fock": 0.679}, {"member": "Xe", "r²SCAN": 0.681, "LDA": 0.679, "PBE0": 0.681, "ωB97M-V": 0.681, "Hartree–Fock": 0.683}, {"member": "Cs", "r²SCAN": 0.683, "LDA": 0.681, "PBE0": 0.683, "ωB97M-V": 0.683, "Hartree–Fock": 0.685}, {"member": "Ba", "r²SCAN": 0.683, "LDA": 0.682, "PBE0": 0.683, "ωB97M-V": 0.684, "Hartree–Fock": 0.686}, {"member": "La", "r²SCAN": 0.682, "LDA": 0.681, "PBE0": 0.682, "ωB97M-V": 0.683, "Hartree–Fock": 0.685, "MP2": 0.684, "CCSD(T)": 0.684}, {"member": "Lu", "r²SCAN": 0.669, "LDA": 0.668, "PBE0": 0.669, "ωB97M-V": 0.669, "Hartree–Fock": 0.669, "MP2": 0.669, "CCSD(T)": 0.669}, {"member": "Hf", "r²SCAN": 0.67, "LDA": 0.669, "PBE0": 0.67, "ωB97M-V": 0.67, "Hartree–Fock": 0.67, "MP2": 0.67, "CCSD(T)": 0.671}, {"member": "Ta", "r²SCAN": 0.671, "LDA": 0.67, "PBE0": 0.671, "ωB97M-V": 0.672, "Hartree–Fock": 0.672, "MP2": 0.67, "CCSD(T)": 0.671}, {"member": "W", "r²SCAN": 0.673, "LDA": 0.672, "PBE0": 0.673, "ωB97M-V": 0.673, "Hartree–Fock": 0.674, "MP2": 0.672, "CCSD(T)": 0.673}, {"member": "Re", "r²SCAN": 0.676, "LDA": 0.675, "PBE0": 0.676, "ωB97M-V": 0.676, "Hartree–Fock": 0.677, "MP2": 0.676, "CCSD(T)": 0.676}, {"member": "Os", "r²SCAN": 0.679, "LDA": 0.678, "PBE0": 0.679, "ωB97M-V": 0.679, "Hartree–Fock": 0.679, "MP2": 0.679, "CCSD(T)": 0.679}, {"member": "Ir", "r²SCAN": 0.682, "LDA": 0.681, "PBE0": 0.682, "ωB97M-V": 0.682, "Hartree–Fock": 0.683, "MP2": 0.682, "CCSD(T)": 0.682}, {"member": "Pt", "r²SCAN": 0.686, "LDA": 0.685, "PBE0": 0.686, "ωB97M-V": 0.686, "Hartree–Fock": 0.687, "MP2": 0.686, "CCSD(T)": 0.686}, {"member": "Au", "r²SCAN": 0.691, "LDA": 0.69, "PBE0": 0.691, "ωB97M-V": 0.692, "Hartree–Fock": 0.692, "MP2": 0.692, "CCSD(T)": 0.692}, {"member": "Hg", "r²SCAN": 0.697, "LDA": 0.696, "PBE0": 0.697, "ωB97M-V": 0.697, "Hartree–Fock": 0.698, "MP2": 0.698, "CCSD(T)": 0.698}, {"member": "Tl", "r²SCAN": 0.702, "LDA": 0.701, "PBE0": 0.702, "ωB97M-V": 0.702, "Hartree–Fock": 0.703, "MP2": 0.703, "CCSD(T)": 0.703}, {"member": "Pb", "r²SCAN": 0.707, "LDA": 0.706, "PBE0": 0.707, "ωB97M-V": 0.707, "Hartree–Fock": 0.708, "MP2": 0.707, "CCSD(T)": 0.707}, {"member": "Bi", "r²SCAN": 0.712, "LDA": 0.71, "PBE0": 0.712, "ωB97M-V": 0.712, "Hartree–Fock": 0.713}], "agreement": {"margin": 0.005, "all methods but Hartree–Fock": {"on_each_member's_sign": {"agree": 69, "disagree": 0}, "on_each_pair's_order": {"agree": 2255, "disagree": 0, "too_close_to_tell": 91}}, "all methods": {"on_each_member's_sign": {"agree": 69, "disagree": 0}, "on_each_pair's_order": {"agree": 2251, "disagree": 0, "too_close_to_tell": 95}}, "LDA against r²SCAN": {"on_each_member's_sign": {"agree": 69, "disagree": 0}, "on_each_pair's_order": {"agree": 2259, "disagree": 0, "too_close_to_tell": 87}, "mean_difference": -0.00109, "mean_absolute_difference_as_percent_of_the_mean_size": 0.2, "mean_absolute_difference_in_changes_between_members_as_percent_of_their_mean_size": 0.4}, "PBE0 against r²SCAN": {"on_each_member's_sign": {"agree": 69, "disagree": 0}, "on_each_pair's_order": {"agree": 2260, "disagree": 0, "too_close_to_tell": 86}, "mean_difference": -8.7e-05, "mean_absolute_difference_as_percent_of_the_mean_size": 0.0, "mean_absolute_difference_in_changes_between_members_as_percent_of_their_mean_size": 0.1}, "ωB97M-V against r²SCAN": {"on_each_member's_sign": {"agree": 69, "disagree": 0}, "on_each_pair's_order": {"agree": 2257, "disagree": 0, "too_close_to_tell": 89}, "mean_difference": 0.000261, "mean_absolute_difference_as_percent_of_the_mean_size": 0.0, "mean_absolute_difference_in_changes_between_members_as_percent_of_their_mean_size": 0.3}, "MP2 against r²SCAN": {"on_each_member's_sign": {"agree": 53, "disagree": 0}, "on_each_pair's_order": {"agree": 1331, "disagree": 0, "too_close_to_tell": 47}, "mean_difference": 0.000189, "mean_absolute_difference_as_percent_of_the_mean_size": 0.1, "mean_absolute_difference_in_changes_between_members_as_percent_of_their_mean_size": 0.4}, "CCSD(T) against r²SCAN": {"on_each_member's_sign": {"agree": 53, "disagree": 0}, "on_each_pair's_order": {"agree": 1330, "disagree": 0, "too_close_to_tell": 48}, "mean_difference": 0.00034, "mean_absolute_difference_as_percent_of_the_mean_size": 0.1, "mean_absolute_difference_in_changes_between_members_as_percent_of_their_mean_size": 0.4}, "Hartree–Fock against r²SCAN": {"on_each_member's_sign": {"agree": 69, "disagree": 0}, "on_each_pair's_order": {"agree": 2256, "disagree": 0, "too_close_to_tell": 90}, "mean_difference": 0.001, "mean_absolute_difference_as_percent_of_the_mean_size": 0.2, "mean_absolute_difference_in_changes_between_members_as_percent_of_their_mean_size": 0.4}}}]}